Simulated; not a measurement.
{"step": "SiH4* → SiH3* + H*", "face": "tetragonal MoSi₂(110)", "about": "Part of a network of reactions for the thermal atomic layer deposition of MoSi2 on itself. The slab was cut from the crystal at rev-vdW-DF2's lattice (a = 3.215, c = 7.867 Å), and is 6.8 Å thick, with its lowest 50% of atoms held and Mo and Si outermost. In rev-vdW-DF2 its surface energy is 8% above that of the lowest face that was tried, (112), at chemical potentials midway between those of the film's equilibria with its two neighbouring solids. In rev-vdW-DF2's tests of this slab with Cl, CO and an adatom, a finer k-mesh than the energies' moved an energy of adsorption by up to 0.005 eV (0.2%), a wider cell (where the site was the same) by 0.007 eV (0.3%), and more held layers by 0.04 eV (2.1%), where the percentages are of those energies' mean size. The film is taken to be this form of the crystal, though it may grow in another, or be amorphous.", "method": "Plane-wave PAW DFT in our DFT code. rev-vdW-DF2 made the structures and vibrations, from starts that learned potentials proposed, and r²SCAN+rVV10, optB88-vdW and RPBE are single points on those structures. optB88-vdW is close kin to rev-vdW-DF2, so their agreement shows little, and RPBE has no dispersion, so it binds large fragments too weakly. A star marks what is adsorbed. Each fragment is alone in its cell on a clean face, where a film that grows is crowded and rough. Energies are electronic, with no zero-point energy unless they say so. The slab is Mo28Si56, with its lowest 42 atoms held, in a cell of 1.25 nm² by 22.5 Å, with a dipole correction. Its k-mesh is 2×2 shifted for structures and 3×3 for energies, which are extrapolated from a Gaussian smearing of 0.2 eV. Each energy had a search for lower electronic states. rev-vdW-DF2's also tested for a magnet, and the other methods have spin only where it found one. Wavenumbers are with the slab held still, so by the reduced mass the stretch of a bond to one of its atoms is too low, by up to about half where that atom is much the lighter. Reactants and products are each at their lowest found, and apart, from runs that aren't among those timed here. For a metal complex that any cycle doses, a whole silane, H2, O2, O3 and N2O, that is only among the forms in which it lands from the gas. Free molecules and solids were relaxed in rev-vdW-DF2 too, in cells and meshes of their own, and each method has one cutoff for them and the slab. Atoms count as bonded within 1.22 times the sum of their covalent radii plus 0.1 Å, and hollows of different stacking aren't told apart.", "search": "The learned potential PET-MAD began 18 scans and 40 guesses with the bonds half made, and refined the lowest, which it also tried at 24 other places. Another learned potential climbed from 32 copies of the lowest tops. DFT tried 2 of the lowest paths, and a lower one may exist. Moves between sites and conformers are taken to be faster than the step. One calculator jumped between all these structures, which is the likely cause of any warning on its trajectory's energy.", "known_errors": ["Against 15 barriers of small molecules on Ru, Rh, Ir and NiAl, derived from measurements (three are those of functionals that match molecular beams, one of them RPBE), the mean absolute error was 0.41 eV (46% of the mean size) in rev-vdW-DF2, 0.50 (55%) in r²SCAN+rVV10, 0.35 (39%) in optB88-vdW and 0.16 (18%) in RPBE. On average rev-vdW-DF2 put the 7 from the gas 0.56 eV (77%) too low, the 5 splittings on the surface 0.29 eV (31%) too low and the 3 recombinations 0.28 eV (22%) too high. In rev-vdW-DF2, 29 differences between them of over 0.2 eV (0.87 on average) were 58% off, and 86% had the right sign. So rev-vdW-DF2 missed our pass mark (0.2 eV and 25%, with differences under 50% off and 85% right in sign). RPBE met it. Trends between faces are barely tested. No measured case had a halogen, a precursor or a large ligand, or was on Mo or a silicide.", "A random 162 steps were searched again on PET-MAD alone, about three times as hard and from another seed. In rev-vdW-DF2 its top was over 0.1 eV lower (about 14% of a typical barrier) in 24, and that much higher in 11. Only 10 of the lower ones were converged saddles that lead to the products, and those were at most 0.5 eV lower.", "As a test of the program alone, VASP made r²SCAN+rVV10 single points on the same structures for 1099 steps of smaller fragments without spin. Its barriers differed from our DFT code's by a mean 0.004 eV (0.6% of their mean size), and by at most 0.03."], "outcome": "The top is a saddle that was converged on DFT's forces, with a negative curvature along its mode. DFT relaxations from its two sides gave the structures before and after it. Those could stop at 0.05 eV/Å, so either may be a shelf and no true minimum.", "top_above_the_reactants_eV": {"rev-vdW-DF2": 0.02, "r²SCAN+rVV10": 0.03, "optB88-vdW": 0.02, "RPBE": 0.03, "range": "0.01 eV, of values near zero (0.01 eV without RPBE)"}, "top_above_the_free_molecule_eV": {"rev-vdW-DF2": -1.27, "r²SCAN+rVV10": -1.38, "optB88-vdW": -1.11, "RPBE": -0.59, "range": "0.79 eV, 73% of their mean size (0.27 eV without RPBE)", "signs": "agree"}, "reaction_energy_eV": {"rev-vdW-DF2": 0.03, "r²SCAN+rVV10": 0.13, "optB88-vdW": -0.03, "RPBE": 0.02, "range": "0.16 eV, of values near zero (0.16 eV without RPBE)", "signs": "too near zero to tell"}, "rates": {"about": "By transition-state theory, at kT/h over the highest in free energy of the top and the two sides, with no tunnelling, diffusion or count of equivalent paths. Where two fragments meet, a constant is per site, and is to be multiplied by both coverages. The adsorbate's atoms vibrate harmonically on a rigid slab, with imaginary modes and those under 50 cm⁻¹ raised to that, which understates the entropy of what is loosely bound.", "°C": [200, 300, 400], "forward": {"rev-vdW-DF2_zero_point_change_to_the_top_eV": -0.02, "rev-vdW-DF2_prefactor_over_the_top_at_300_°C_per_s": "6.5e+12", "log10_rate_constant_per_s": {"rev-vdW-DF2": [12.8, 12.9, 12.9], "r²SCAN+rVV10": [11.9, 12.3, 12.5], "optB88-vdW": [12.8, 12.9, 12.9], "RPBE": [12.7, 12.8, 12.8], "range": [0.9, 0.6, 0.4], "range_without_RPBE": [0.9, 0.6, 0.4]}}, "backward": {"rev-vdW-DF2_zero_point_change_to_the_top_eV": -0.02, "rev-vdW-DF2_prefactor_over_the_top_at_300_°C_per_s": "3.3e+12", "log10_rate_constant_per_s": {"rev-vdW-DF2": [12.8, 12.8, 12.8], "r²SCAN+rVV10": [13.0, 13.1, 13.1], "optB88-vdW": [12.2, 12.3, 12.3], "RPBE": [12.6, 12.6, 12.6], "range": [0.8, 0.8, 0.8], "range_without_RPBE": [0.8, 0.8, 0.8]}}, "from_the_gas": {"about": "Of an ideal gas that is trapped at every collision, and then either leaves or takes this step, on 15 sites a nm².", "collisions_per_site_and_s_at_10_Pa": [14000.0, 13000.0, 12000.0], "log10_chance_per_collision": {"rev-vdW-DF2": [0.0, 0.0, 0.0], "r²SCAN+rVV10": [0.0, 0.0, 0.0], "optB88-vdW": [0.0, 0.0, 0.0], "RPBE": [0.0, 0.0, 0.0], "range": [0.0, 0.0, 0.0], "range_without_RPBE": [0.0, 0.0, 0.0]}}}, "in_rev-vdW-DF2": {"apart": {"SiH4*": "Si to 2 Mo and 2 Si; H to 1 Mo (×2)", "H*": "H to 1 Mo", "SiH3*": "Si to 1 Mo and 1 Si; H to 1 Mo"}, "along_the_path": {"before": {"eV_against_the_top_on_the_structures_mesh": -0.02, "parting_Si1–H2_Å": 1.88, "bonded": "Si to 2 Mo and 2 Si; H to 1 Mo (×2)"}, "top": {"eV_against_the_top_on_the_structures_mesh": 0.0, "parting_Si1–H2_Å": 2.4, "bonded": "Si to 2 Mo and 2 Si; H to 1 Mo (×2)"}, "after": {"eV_against_the_top_on_the_structures_mesh": -0.01, "parting_Si1–H2_Å": 2.96, "bonded": "Si to 1 Mo and 2 Si; H to 1 Mo (×2)"}}, "at_the_top": {"bonds_to_the_slab_Å": {"Si1–Si(s)": [2.47, 2.47], "Si1–Mo(s)": [2.72, 3.04], "H2–Mo(s)": [1.78], "H3–Mo(s)": [1.84]}, "own_bonds_Å": {"Si1–H3": 1.76, "Si1–H4": 1.5, "Si1–H5": 1.5}, "bader_charge_e": -0.46, "bader_charges_e": {"Si1": 1.61, "H2": -0.34, "H3": -0.49, "H4": -0.62, "H5": -0.62}, "work_function_eV": {"clean": 4.45, "with_it": 4.63}, "d_band_centre_of_the_bonded_atoms_when_clean_eV": -0.11, "largest_move_of_a_slab_atom_Å": 0.22, "wavenumbers_cm-1": "94i 144 167 288 386 417 469 650 675 885 941 1461 1625 2069 2073", "structure_Å": "Si1 0.00 0.00 1.85; H2 0.47 2.36 1.74; H3 -0.34 -1.73 1.79; H4 -1.16 0.37 2.73; H5 1.21 -0.09 2.73; Si(s) 1.43 -0.04 -0.17; Si(s) -1.35 0.50 -0.17; Mo(s) 0.45 2.35 -0.03; Mo(s) -0.37 -1.92 -0.04"}}, "notes": ["In r²SCAN+rVV10 the top lies below the reactants or the products, so the barrier is only the rise to the higher of those."], "run_times": ["a search for a fragment's poses with the learned potential PET-MAD (89 atoms): 346 s on 16 vCPUs (Intel Xeon).", "a search for a step's saddles with the learned potential PET-MAD (89 atoms): 683 s on 16 vCPUs (Intel Xeon).", "rev-vdW-DF2 search for a saddle and its ends in our DFT code, with the learned potential PET-MAD choosing the steps, 2 runs (89 atoms): 421 to 521 s each on 16 vCPUs (AMD EPYC, Intel Xeon).", "rev-vdW-DF2 relaxation of a slab in our DFT code (84 atoms): 23 s on 16 vCPUs (AMD EPYC).", "rev-vdW-DF2 single point on a slab in our DFT code, with a search for lower electronic states, 3 runs (84 to 89 atoms): 35 to 324 s each on 16 vCPUs (AMD EPYC, Intel Xeon).", "r²SCAN+rVV10 single point on a slab in our DFT code, with a search for lower electronic states, 2 runs (84 to 89 atoms): 157 to 251 s each on 16 vCPUs (AMD EPYC, Intel Xeon).", "optB88-vdW single point on a slab in our DFT code, with a search for lower electronic states, 2 runs (84 to 89 atoms): 63 to 91 s each on 16 vCPUs (AMD EPYC, Intel Xeon).", "RPBE single point on a slab in our DFT code, with a search for lower electronic states, 2 runs (84 to 89 atoms): 31 to 101 s each on 16 vCPUs (AMD EPYC, Intel Xeon).", "searches for saddles and their ends with a learned potential, and not DFT (89 atoms): 14 s on one shared H100.", "rev-vdW-DF2 force constants of an adsorbate by finite differences in our DFT code (89 atoms): 415 s on 16 vCPUs (AMD EPYC)."]}